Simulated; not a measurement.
{"formula": "C9H5N", "space_group": "P-1", "property": "electric field gradients and quadrupole couplings", "method": {"name": "r²SCAN+rVV10", "program": "dft", "known_error": "In our tests on 74 crystals, 83 quadrupole couplings of various elements lay typically 10% from the measured ones, and within 25% four times in five, though small ones can be far off."}, "notes": ["The gradients are for atoms at rest. Vzz is the tensor's principal value of largest size. A coupling is the size of eQVzz/h, for the isotope's tabulated quadrupole moment Q (Stone, IAEA, INDC(NDS)-0833, 2021). A site's number counts its element's sites in the structure's order.", "Our tests had no ²H, and no ¹⁴N in a molecule. Where water or a CH₃, NH₃ or NH₄ group turns, a measured coupling is an average, and can be far smaller.", "The remaining notes are on the crystal's structure and ground state.", "In a crystal of molecules, the gap in r²SCAN+rVV10 was typically 35 to 45% narrower than by G₀W₀ in our tests."], "caution": "Some of these results are doubtful; see the notes after them.", "structure": {"cell": {"a": 3.731, "b": 8.783, "c": 10.18, "alpha": 104.53, "beta": 93.53, "gamma": 92.66}, "sites": [["C", "2i", 0.0221, 0.3953, 0.193], ["C", "2i", 0.058, 0.1409, 0.2995], ["C", "2i", 0.0778, 0.6029, 0.6779], ["C", "2i", 0.1492, 0.2568, 0.1136], ["C", "2i", 0.1661, 0.1264, 0.1694], ["C", "2i", 0.2596, 0.2495, 0.9823], ["C", "2i", 0.3575, 0.2424, 0.8691], ["C", "2i", 0.4263, 0.7665, 0.3668], ["C", "2i", 0.4683, 0.2361, 0.7442], ["H", "2i", -0.004, 0.501, 0.8456], ["H", "2i", 0.0688, 0.0415, 0.3448], ["H", "2i", 0.1751, 0.4965, 0.6144], ["H", "2i", 0.2645, 0.017, 0.1127], ["H", "2i", 0.3165, 0.7598, 0.4615], ["N", "2i", 0.0619, 0.727, 0.6244]], "relaxed_in": "r²SCAN+rVV10", "starting_structure": "a measured one from the Crystallography Open Database"}, "values": {"sites": {"C1": {"Vzz_1e21_V_per_m2": 2.85, "asymmetry": 0.25}, "C2": {"Vzz_1e21_V_per_m2": 3.09, "asymmetry": 0.57}, "C3": {"Vzz_1e21_V_per_m2": 3.11, "asymmetry": 0.6}, "C4": {"Vzz_1e21_V_per_m2": 2.52, "asymmetry": 0.84}, "C5": {"Vzz_1e21_V_per_m2": 2.76, "asymmetry": 0.24}, "C6": {"Vzz_1e21_V_per_m2": -2.28, "asymmetry": 0.11}, "C7": {"Vzz_1e21_V_per_m2": -1.59, "asymmetry": 0.22}, "C8": {"Vzz_1e21_V_per_m2": -3.4, "asymmetry": 0.05}, "C9": {"Vzz_1e21_V_per_m2": -1.66, "asymmetry": 0.1}, "H1": {"Vzz_1e21_V_per_m2": 2.86, "asymmetry": 0.07, "isotope": "2H", "quadrupole_coupling_size_MHz": 0.198, "highest_NQR_line_MHz": 0.152}, "H2": {"Vzz_1e21_V_per_m2": 2.78, "asymmetry": 0.07, "isotope": "2H", "quadrupole_coupling_size_MHz": 0.192, "highest_NQR_line_MHz": 0.147}, "H3": {"Vzz_1e21_V_per_m2": 2.76, "asymmetry": 0.07, "isotope": "2H", "quadrupole_coupling_size_MHz": 0.191, "highest_NQR_line_MHz": 0.147}, "H4": {"Vzz_1e21_V_per_m2": 2.86, "asymmetry": 0.07, "isotope": "2H", "quadrupole_coupling_size_MHz": 0.198, "highest_NQR_line_MHz": 0.152}, "H5": {"Vzz_1e21_V_per_m2": 2.52, "asymmetry": 0.01, "isotope": "2H", "quadrupole_coupling_size_MHz": 0.174, "highest_NQR_line_MHz": 0.131}, "N": {"Vzz_1e21_V_per_m2": -9.48, "asymmetry": 0.31, "Vzz_axis": "at 59° to its shortest bond (to C)", "isotope": "14N", "quadrupole_coupling_size_MHz": 4.68, "highest_NQR_line_MHz": 3.88}}}, "ground_state": {"method": "r²SCAN+rVV10", "program": "dft", "energy_above_hull_meV_per_atom": 469, "magnetic_order": "none"}, "notes_on_the_results": {"notes": ["By Löwdin's projections, N's p orbital along the axis of Vzz holds 1.60 electrons, and the two across it 1.15 each on average. These counts move charge from anions to cations, so they compare only between sites with like neighbours, and to about 0.03 electron. In our tests such counts followed large changes of a gradient, but not always those of about 10%.", "Where the asymmetry is near 1, Vzz's sign and axis say little."]}, "run_times": {"this_property": ["r²SCAN+rVV10 single point with electric field gradients (30 atoms, 144 k-points): 11 s on 16 vCPUs (Intel Xeon).", "r²SCAN+rVV10 single point (30 atoms, 144 k-points): 19 s on 16 vCPUs (Intel Xeon).", "Together these used 8.0 vCPU-minutes."]}}